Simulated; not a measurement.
{"formula": "K4BiH", "space_group": "Cmcm", "property": "Bader charges", "method": {"name": "r²SCAN+rVV10, with Bader's analysis of the density", "program": "our DFT code", "known_error": "In our tests on over 100 crystals, our DFT code's and VASP's mean charges of an element differed by 0.01 e in the median, and by about 0.3 e at most, in perchlorates, where our DFT code's match a calculation with all the electrons."}, "notes": ["A Bader charge is not an oxidation state: in a salt it's usually smaller, and in an alloy it also counts how the atoms share the space.", "Our own script averages the atoms' charges, and gives any maximum of the density on a bond between two like atoms of a non-metal or metalloid to those atoms.", "The values leave out spin–orbit coupling.", "The remaining notes are on the crystal's structure and ground state.", "Without spin–orbit coupling, the gap in r²SCAN+rVV10 of a compound of Pb, Bi or Po can be far wider than the real one, as it is in PbTe and Bi₂Te₃.", "With spin–orbit coupling a gap in r²SCAN+rVV10 is usually too narrow, so it needn't be nearer the real one than the gap without."], "structure": {"cell": {"a": 5.888, "b": 18.529, "c": 7.576}, "sites": [["K", "4a", 0, 0, 0], ["K", "4c", 0, 0.425, 0.25], ["K", "8f", 0, 0.1919, 0.0053], ["Bi", "4c", 0, 0.6268, 0.25], ["H", "4c", 0, 0.9039, 0.25]], "relaxed_in": "r²SCAN+rVV10", "starting_structure": "a calculated one from the Alexandria database"}, "values": {"mean_charges_e": {"K": 0.72, "Bi": -2.08, "H": -0.78}, "mean_basin_volumes_Å3": {"K": 26.0, "Bi": 84.5, "H": 18.3}}, "ground_state": {"method": "r²SCAN+rVV10", "program": "our DFT code", "energy_above_hull_meV_per_atom": 17, "magnetic_order": "none"}, "run_times": {"this_property": ["Our DFT code, r²SCAN+rVV10 single point with Bader charges (12 atoms, 120 k-points): 38 s on 4 vCPUs (Intel Xeon)."]}}